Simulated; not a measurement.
{"formula": "CdS", "space_group": "R3m", "property": "second-order optical susceptibility", "method": {"name": "r²SCAN perturbation theory to third order, for the electrons at low frequency with the ions held, on the structure from r²SCAN+rVV10", "program": "The DFT code, with our own scripts for the figures over directions", "known_error": "In our tests on 17 crystals with gaps over 1.5 eV in r²SCAN, a main entry was typically 15% from the one measured with infrared light and at worst 3 times it, in NaNO₂, and small entries were far rougher."}, "notes": ["The response has local fields but no excitons, and keeps r²SCAN's own gap, which is about 1.6 eV on its k-mesh, though a mesh can miss the band edges.", "d is half of χ⁽²⁾, in Voigt's notation with x along a and z along c. Symmetry, and Kleinman's at low frequency, gives the entries that aren't listed, and all change sign in the inverted crystal.", "A powder's d is Kurtz and Perry's root mean square over orientations, which ignores phase matching. The largest d is a size, without its sign.", "Miller's ratio is the powder's d over the cube of the mean linear susceptibility.", "The remaining notes are on the crystal's structure and ground state.", "The gap in r²SCAN+rVV10 is typically 20 to 30% too narrow, by our tests."], "values": {"powder_d_pm_per_V": 8.35, "largest_d_with_pump_and_harmonic_polarised_alike_pm_per_V": 14.0, "light_polarised_for_that_d": "along c", "d_pm_per_V": {"d33": 14.0, "d31": -7.33, "d22": 4.07}, "refractive_indices_for_light_polarised": {"across c": 2.325, "along c": 2.335}, "miller_ratio_pm_per_V": 0.097}, "measured": ["Measured on CdS (P63mc): refractive index 2.334 (at 1000 nm, in the basal plane).", "Measured on CdS (greenockite, P63mc): refractive index 2.529 (at 589 nm, along c, 293 K).", "Measured on CdS (P63mc): refractive index 2.5 (at 589.3 nm, in the basal plane).", "Measured on CdS (hexagonal, point group 6mm, P63mc): refractive index 2.477 (single crystal, at 633 nm, along c).", "Measured on CdS (P63mc): refractive index 2.304 (at 1400 nm, in the basal plane, 295 K)."], "structure": {"cell": {"a": 4.141, "c": 30.343}, "sites": [["Cd", "3a", 0, 0, 0], ["Cd", "3a", 0, 0, 0.2221], ["Cd", "3a", 0, 0, 0.4444], ["S", "3a", 0, 0, 0.0836], ["S", "3a", 0, 0, 0.3057], ["S", "3a", 0, 0, 0.528]], "relaxed_in": "r²SCAN+rVV10", "starting_structure": "a calculated one from the Alexandria database"}, "ground_state": {"method": "r²SCAN+rVV10", "program": "dft", "energy_above_hull_meV_per_atom": 0, "magnetic_order": "none"}, "run_times": {"this_property": ["r²SCAN DFPT Raman tensors and χ⁽²⁾ with their ground state (6 atoms, 6×6×6 k-mesh, 10×10×10 k-mesh for the density and further k-points of its own for the field's response): 6.1 min on 16 vCPUs (AMD EPYC)."]}}